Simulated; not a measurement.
{"series": "Quadrupole couplings: perfect cells of amorphous Ga–Zn oxides", "what_changes": "Zn's share of the cations, and the rate of cooling where the members' names differ in it", "about": "These values are gathered from the members' own records, and the series may have further members that aren't given here. A pair of members is compared in the methods that have both. The methods disagree on it if two put it in opposite orders, each by more than any stated margin, and it's otherwise too close to tell if one is within that margin. Signs are counted likewise. A percentage is null where the mean size is within the margin. Agreement between methods doesn't show that they're right.", "quantities": [{"quantity": "the mean over a film of the mean size of ¹⁷O's C_Q over a cell's atoms, in MHz", "methods_and_checks": ["Plane-wave PAW DFT in VASP 6.6.1, with the potentials In_d, Ga_d_GW, Zn, O and H, at 450 eV, in a periodic amorphous cell of about 72 metal atoms, made self-consistent at the one k-point (¼, ¼, ¼). Each run begins with a rough one in PBEsol, which in a charged cell gives a BRMIX warning, as it starts from neutral atoms. Every run is a single point at a structure that r²SCAN relaxed in our DFT code, in a cell that a learned potential had quenched. r²SCAN and LAK are meta-GGAs, and HSE06 is a screened hybrid. A quadrupole coupling, as NMR sees it, is C_Q = eQV_zz/h, where V_zz is the largest principal value in size of the electric field gradient at the nucleus, with the atoms at rest and no spin. η is that tensor's asymmetry, from 0 to 1, and near 1 the sign of C_Q means little. Q is 2.85783 for ²H, −25.58 for ¹⁷O, 772 for ¹¹⁵In, 107 for ⁷¹Ga and 122 for ⁶⁷Zn, in mb (Pyykkö, Mol. Phys. 116, 1328, 2018), the last good to 8%. The cores are frozen, so their polarisation is left out. Semicore r²SCAN frees the s and p shells under the metals' d shells, with their _sv_GW potentials at 520 eV. In, Ga and Zn count as bonded to O within 2.65, 2.35 and 2.5 Å, and to H within 2.45, 2.2 and 2.25, and H to O within 1.3. Against PySCF's r²SCAN with all electrons in 11 small molecules, the gradients at In, Ga and Zn were on average 10 to 12% too small with the usual potentials, and 2 to 4% with semicore ones, which free the next s and p shells. With either they were about 4% too small at O, and 3% too large at H. In four cells of amorphous InGaZnO₄, semicore potentials raised In's by 10%, Ga's by 9% and Zn's by 4%. No value here is corrected for that. In five defects' cells with the usual potentials, a cutoff of 600 eV or four k-points moved an element's in r²SCAN by under 1% on average. No larger cell was tried, and no second code has repeated a film. Against seven measured couplings of Zn, Ga and O in crystalline oxides and hydroxides, r²SCAN's median miss was 20%, which misses our bar of 15%, LAK's 20% and HSE06's 18%. r²SCAN's were 20 to 26% too small at three Ga, 43% at the one Zn, and up to 17% too large at three O. With semicore potentials, which we tried afterwards, its median miss was 18%. We found none at In or H, or in a film. The methods share their atoms, so they can agree on a difference that is only the sample's scatter."], "members": [{"member": "In:Ga:Zn = 0:1:0, cooled at 10 K/ps", "note": "Over 8 values, with a standard error of about 0.03.", "r²SCAN": 5.13, "LAK": 4.82, "HSE06": 5.29, "semicore r²SCAN": 5.15}, {"member": "In:Ga:Zn = 0:5:1, cooled at 10 K/ps", "note": "Over 8 values, with a standard error of about 0.06.", "r²SCAN": 4.94, "LAK": 4.64, "HSE06": 5.11, "semicore r²SCAN": 4.96}, {"member": "In:Ga:Zn = 0:2:1, cooled at 10 K/ps", "note": "Over 8 values, with a standard error of about 0.03.", "r²SCAN": 4.76, "LAK": 4.46, "HSE06": 4.92, "semicore r²SCAN": 4.77}, {"member": "In:Ga:Zn = 0:1:1, cooled at 10 K/ps", "note": "Over 8 values, with a standard error of about 0.03.", "r²SCAN": 4.22, "LAK": 3.96, "HSE06": 4.37, "semicore r²SCAN": 4.23}, {"member": "In:Ga:Zn = 0:1:2, cooled at 30 K/ps", "note": "Over 7 values, with a standard error of about 0.03.", "r²SCAN": 3.67, "LAK": 3.44, "HSE06": 3.81, "semicore r²SCAN": 3.67}, {"member": "In:Ga:Zn = 0:1:5, cooled at 30 K/ps", "note": "Over 7 values, with a standard error of about 0.03.", "r²SCAN": 3.01, "LAK": 2.84, "HSE06": 3.12, "semicore r²SCAN": 3.01}], "agreement": {"margin": 0.08, "all methods": {"on_each_member's_sign": {"agree": 6, "disagree": 0}, "on_each_pair's_order": {"agree": 15, "disagree": 0}}, "LAK against r²SCAN": {"on_each_member's_sign": {"agree": 6, "disagree": 0}, "on_each_pair's_order": {"agree": 15, "disagree": 0}, "mean_difference": -0.262, "mean_absolute_difference_as_percent_of_the_mean_size": 6.1, "mean_absolute_difference_in_changes_between_members_as_percent_of_their_mean_size": 6.4}, "HSE06 against r²SCAN": {"on_each_member's_sign": {"agree": 6, "disagree": 0}, "on_each_pair's_order": {"agree": 15, "disagree": 0}, "mean_difference": 0.148, "mean_absolute_difference_as_percent_of_the_mean_size": 3.5, "mean_absolute_difference_in_changes_between_members_as_percent_of_their_mean_size": 2.5}, "semicore r²SCAN against r²SCAN": {"on_each_member's_sign": {"agree": 6, "disagree": 0}, "on_each_pair's_order": {"agree": 15, "disagree": 0}, "mean_difference": 0.01, "mean_absolute_difference_as_percent_of_the_mean_size": 0.2, "mean_absolute_difference_in_changes_between_members_as_percent_of_their_mean_size": 1.1}}}, {"quantity": "the mean over a film of the mean size of ⁷¹Ga's C_Q over a cell's atoms, in MHz", "methods_and_checks": ["Plane-wave PAW DFT in VASP 6.6.1, with the potentials In_d, Ga_d_GW, Zn, O and H, at 450 eV, in a periodic amorphous cell of about 72 metal atoms, made self-consistent at the one k-point (¼, ¼, ¼). Each run begins with a rough one in PBEsol, which in a charged cell gives a BRMIX warning, as it starts from neutral atoms. Every run is a single point at a structure that r²SCAN relaxed in our DFT code, in a cell that a learned potential had quenched. r²SCAN and LAK are meta-GGAs, and HSE06 is a screened hybrid. A quadrupole coupling, as NMR sees it, is C_Q = eQV_zz/h, where V_zz is the largest principal value in size of the electric field gradient at the nucleus, with the atoms at rest and no spin. η is that tensor's asymmetry, from 0 to 1, and near 1 the sign of C_Q means little. Q is 2.85783 for ²H, −25.58 for ¹⁷O, 772 for ¹¹⁵In, 107 for ⁷¹Ga and 122 for ⁶⁷Zn, in mb (Pyykkö, Mol. Phys. 116, 1328, 2018), the last good to 8%. The cores are frozen, so their polarisation is left out. Semicore r²SCAN frees the s and p shells under the metals' d shells, with their _sv_GW potentials at 520 eV. In, Ga and Zn count as bonded to O within 2.65, 2.35 and 2.5 Å, and to H within 2.45, 2.2 and 2.25, and H to O within 1.3. Against PySCF's r²SCAN with all electrons in 11 small molecules, the gradients at In, Ga and Zn were on average 10 to 12% too small with the usual potentials, and 2 to 4% with semicore ones, which free the next s and p shells. With either they were about 4% too small at O, and 3% too large at H. In four cells of amorphous InGaZnO₄, semicore potentials raised In's by 10%, Ga's by 9% and Zn's by 4%. No value here is corrected for that. In five defects' cells with the usual potentials, a cutoff of 600 eV or four k-points moved an element's in r²SCAN by under 1% on average. No larger cell was tried, and no second code has repeated a film. Against seven measured couplings of Zn, Ga and O in crystalline oxides and hydroxides, r²SCAN's median miss was 20%, which misses our bar of 15%, LAK's 20% and HSE06's 18%. r²SCAN's were 20 to 26% too small at three Ga, 43% at the one Zn, and up to 17% too large at three O. With semicore potentials, which we tried afterwards, its median miss was 18%. We found none at In or H, or in a film. The methods share their atoms, so they can agree on a difference that is only the sample's scatter."], "members": [{"member": "In:Ga:Zn = 0:1:0, cooled at 10 K/ps", "note": "Over 8 values, with a standard error of about 0.2.", "r²SCAN": 16.6, "LAK": 16.7, "HSE06": 17.2, "semicore r²SCAN": 18.0}, {"member": "In:Ga:Zn = 0:5:1, cooled at 10 K/ps", "note": "Over 8 values, with a standard error of about 0.3.", "r²SCAN": 16.4, "LAK": 16.5, "HSE06": 17.0, "semicore r²SCAN": 17.9}, {"member": "In:Ga:Zn = 0:2:1, cooled at 10 K/ps", "note": "Over 8 values, with a standard error of about 0.3.", "r²SCAN": 16.0, "LAK": 16.0, "HSE06": 16.6, "semicore r²SCAN": 17.4}, {"member": "In:Ga:Zn = 0:1:1, cooled at 10 K/ps", "note": "Over 8 values, with a standard error of about 0.4.", "r²SCAN": 15.8, "LAK": 15.8, "HSE06": 16.4, "semicore r²SCAN": 17.3}, {"member": "In:Ga:Zn = 0:1:2, cooled at 30 K/ps", "note": "Over 7 values, with a standard error of about 0.4.", "r²SCAN": 15.2, "LAK": 15.2, "HSE06": 15.8, "semicore r²SCAN": 16.6}, {"member": "In:Ga:Zn = 0:1:5, cooled at 30 K/ps", "note": "Over 7 values, with a standard error of about 0.7.", "r²SCAN": 15.3, "LAK": 15.3, "HSE06": 15.9, "semicore r²SCAN": 16.7}], "agreement": {"margin": 0.9, "all methods": {"on_each_member's_sign": {"agree": 6, "disagree": 0}, "on_each_pair's_order": {"agree": 4, "disagree": 0, "too_close_to_tell": 11}}, "LAK against r²SCAN": {"on_each_member's_sign": {"agree": 6, "disagree": 0}, "on_each_pair's_order": {"agree": 4, "disagree": 0, "too_close_to_tell": 11}, "mean_difference": 0.0333, "mean_absolute_difference_as_percent_of_the_mean_size": 0.2, "mean_absolute_difference_in_changes_between_members_as_percent_of_their_mean_size": null}, "HSE06 against r²SCAN": {"on_each_member's_sign": {"agree": 6, "disagree": 0}, "on_each_pair's_order": {"agree": 4, "disagree": 0, "too_close_to_tell": 11}, "mean_difference": 0.6, "mean_absolute_difference_as_percent_of_the_mean_size": 3.8, "mean_absolute_difference_in_changes_between_members_as_percent_of_their_mean_size": null}, "semicore r²SCAN against r²SCAN": {"on_each_member's_sign": {"agree": 6, "disagree": 0}, "on_each_pair's_order": {"agree": 4, "disagree": 0, "too_close_to_tell": 11}, "mean_difference": 1.43, "mean_absolute_difference_as_percent_of_the_mean_size": 9.0, "mean_absolute_difference_in_changes_between_members_as_percent_of_their_mean_size": null}}}, {"quantity": "the mean over a film of the mean size of ⁶⁷Zn's C_Q over a cell's atoms, in MHz", "methods_and_checks": ["Plane-wave PAW DFT in VASP 6.6.1, with the potentials In_d, Ga_d_GW, Zn, O and H, at 450 eV, in a periodic amorphous cell of about 72 metal atoms, made self-consistent at the one k-point (¼, ¼, ¼). Each run begins with a rough one in PBEsol, which in a charged cell gives a BRMIX warning, as it starts from neutral atoms. Every run is a single point at a structure that r²SCAN relaxed in our DFT code, in a cell that a learned potential had quenched. r²SCAN and LAK are meta-GGAs, and HSE06 is a screened hybrid. A quadrupole coupling, as NMR sees it, is C_Q = eQV_zz/h, where V_zz is the largest principal value in size of the electric field gradient at the nucleus, with the atoms at rest and no spin. η is that tensor's asymmetry, from 0 to 1, and near 1 the sign of C_Q means little. Q is 2.85783 for ²H, −25.58 for ¹⁷O, 772 for ¹¹⁵In, 107 for ⁷¹Ga and 122 for ⁶⁷Zn, in mb (Pyykkö, Mol. Phys. 116, 1328, 2018), the last good to 8%. The cores are frozen, so their polarisation is left out. Semicore r²SCAN frees the s and p shells under the metals' d shells, with their _sv_GW potentials at 520 eV. In, Ga and Zn count as bonded to O within 2.65, 2.35 and 2.5 Å, and to H within 2.45, 2.2 and 2.25, and H to O within 1.3. Against PySCF's r²SCAN with all electrons in 11 small molecules, the gradients at In, Ga and Zn were on average 10 to 12% too small with the usual potentials, and 2 to 4% with semicore ones, which free the next s and p shells. With either they were about 4% too small at O, and 3% too large at H. In four cells of amorphous InGaZnO₄, semicore potentials raised In's by 10%, Ga's by 9% and Zn's by 4%. No value here is corrected for that. In five defects' cells with the usual potentials, a cutoff of 600 eV or four k-points moved an element's in r²SCAN by under 1% on average. No larger cell was tried, and no second code has repeated a film. Against seven measured couplings of Zn, Ga and O in crystalline oxides and hydroxides, r²SCAN's median miss was 20%, which misses our bar of 15%, LAK's 20% and HSE06's 18%. r²SCAN's were 20 to 26% too small at three Ga, 43% at the one Zn, and up to 17% too large at three O. With semicore potentials, which we tried afterwards, its median miss was 18%. We found none at In or H, or in a film. The methods share their atoms, so they can agree on a difference that is only the sample's scatter."], "members": [{"member": "In:Ga:Zn = 0:5:1, cooled at 10 K/ps", "note": "Over 8 values, with a standard error of about 0.8.", "r²SCAN": 20.8, "LAK": 21.1, "HSE06": 21.2, "semicore r²SCAN": 21.6}, {"member": "In:Ga:Zn = 0:2:1, cooled at 10 K/ps", "note": "Over 8 values, with a standard error of about 0.7.", "r²SCAN": 23.6, "LAK": 24.0, "HSE06": 24.1, "semicore r²SCAN": 24.5}, {"member": "In:Ga:Zn = 0:1:1, cooled at 10 K/ps", "note": "Over 8 values, with a standard error of about 0.4.", "r²SCAN": 21.8, "LAK": 22.2, "HSE06": 22.4, "semicore r²SCAN": 22.6}, {"member": "In:Ga:Zn = 0:1:2, cooled at 30 K/ps", "note": "Over 7 values, with a standard error of about 0.8.", "r²SCAN": 23.2, "LAK": 23.6, "HSE06": 23.8, "semicore r²SCAN": 24.0}, {"member": "In:Ga:Zn = 0:1:5, cooled at 30 K/ps", "note": "Over 7 values, with a standard error of about 0.3.", "r²SCAN": 22.3, "LAK": 22.6, "HSE06": 22.8, "semicore r²SCAN": 23.0}], "agreement": {"margin": 1.1, "all methods": {"on_each_member's_sign": {"agree": 5, "disagree": 0}, "on_each_pair's_order": {"agree": 6, "disagree": 0, "too_close_to_tell": 4}}, "LAK against r²SCAN": {"on_each_member's_sign": {"agree": 5, "disagree": 0}, "on_each_pair's_order": {"agree": 6, "disagree": 0, "too_close_to_tell": 4}, "mean_difference": 0.36, "mean_absolute_difference_as_percent_of_the_mean_size": 1.6, "mean_absolute_difference_in_changes_between_members_as_percent_of_their_mean_size": 4.3}, "HSE06 against r²SCAN": {"on_each_member's_sign": {"agree": 5, "disagree": 0}, "on_each_pair's_order": {"agree": 6, "disagree": 0, "too_close_to_tell": 4}, "mean_difference": 0.52, "mean_absolute_difference_as_percent_of_the_mean_size": 2.3, "mean_absolute_difference_in_changes_between_members_as_percent_of_their_mean_size": 7.1}, "semicore r²SCAN against r²SCAN": {"on_each_member's_sign": {"agree": 5, "disagree": 0}, "on_each_pair's_order": {"agree": 6, "disagree": 0, "too_close_to_tell": 4}, "mean_difference": 0.8, "mean_absolute_difference_as_percent_of_the_mean_size": 3.6, "mean_absolute_difference_in_changes_between_members_as_percent_of_their_mean_size": 5.7}}}]}